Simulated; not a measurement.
{"subject": "A step of wet etching: the Si–Ge bond of Si(GeH₃)₂F–GeH₃, attacked in water by HF, with 3 further water molecules", "context": "The cluster is a free molecule that stands for one site of SiGe, with no lattice to hold it. The etchant is met in dilute HF. Clusters and etchants are crossed systematically, so this needn't be a workable etch, and one step's rate isn't a film's etch rate.", "cluster_smiles": "F[Si:1]([GeH3])([GeH3])[GeH3:2]", "etchant_smiles": "[FH:3]", "numbered_atoms": "1 is the centre, 2 leaves it, and 3 or an atom like it attacks. Protons on N, O, S and halogens are free to move, so the names are of the starting forms.", "total_charge": 0, "method": {"search": "A learned potential (OrbMol-v2), with a correction for the solvent that we fitted to DFT, searched at random for the complexes, intermediates and saddles, with protons passing directly or by way of the other molecules. It kept only paths on which the named etchant breaks the named bond, though a water may bind the centre too, and which leave the cluster's other bonds whole. So an attack by another of the molecules, on another bond or on a capping group may be faster. Most of that search ran on a quicker network that we taught to copy the potential, which then refined the lowest. All structures are closed shells, so no path by way of radicals, or of the solid's own electrons and holes, was searched.", "structures_and_vibrations": "B3LYP-D4 in PySCF, in a C-PCM continuum of water with SMD's radii (but at least 2 Å for metals), then converged the lowest candidates, followed each saddle downhill to both its ends by relaxations in short steps, and gave the vibrations, by differences of its forces. Its basis is def2-SVP on H to F, and def2-TZVP on heavier atoms without the main groups' f functions, with diffuse functions on N, chalcogens and halogens. Every structure, vibration and energy here is from DFT or beyond. ", "energies": "Final energies are single points by PySCF, in the def2-TZVPD basis with density fitting, in SMD's continuum of water at 25 °C, with SMD18's radii for Br and I and at least 2 Å for each metal. Elements past Kr have def2's scalar-relativistic core potentials, and there is no other relativity, no spin–orbit coupling and no counterpoise correction. The second continuum is C-PCM, with 1.2 times the van der Waals radii (1.32 Å for H, and at least 2.4 Å for metals) and no surface tensions. The values in a vacuum are on the same structures. There most ions with two or more negative charges don't bind their last electrons, which only the basis holds in. CCSD(T) is a composite estimate of its basis limit in a vacuum, with ωB97M-V's solvation energy added: Hartree–Fock in quadruple zeta, MP2's correlation extrapolated from triple and quadruple zeta (both by PySCF), and Psi4's DLPNO-CCSD(T) less its local MP2 in triple zeta, with its normal cut-offs, but for a tight one on pairs and looser ones on triples. The bases are jun-cc-pV(n+d)Z for H, B to F and Al to Cl, cc-pwCVnZ for the d block, and aug-cc-pwCVnZ less its highest diffuse shell for the heavier p block, with core potentials from Cu on. The d block's outer cores and the heavier p block's d shells are correlated, and other cores are frozen. On 14 small reactions of ours, the local approximation was 0.014 eV (0.6% of their mean size) from canonical CCSD(T) on average, and at most 0.04 eV (3%), and bound every complex a little too weakly.", "charges_and_bond_orders": "Charges, Wiberg's bond orders (both in intrinsic atomic orbitals) and frontier levels are ωB97M-V's in SMD. Atoms are numbered by their lines in that point's own structure, and angles are in degrees.", "free_energies": "A free energy adds to each method's energy the zero-point and thermal terms of a rigid rotor and harmonic oscillator, with Grimme's free-rotor entropy for soft modes, at 1 mol/L. Each state is the lowest arrangement that was found for it, with no symmetry number or entropy of conformers, so values are for one bond. Changes of conformer and of hydrogen bonds, the moves of protons away from an intermediate's centre or within the reactants' and products' complexes, and a metal's uptake of water are all taken to be fast.", "barriers_and_rates": "The barrier is the largest rise in free energy along the path, from the separate reactants, their complex, or any intermediate that is reached before that rise's top. B3LYP-D4, with estimated thermal terms, judges which minima off the path are so reached. But where such a minimum seemed deep enough to raise the barrier, and its way in lay within about 30 kJ/mol of that top, ωB97M-V at 25 °C settles it for all methods. Every method's barrier is along the path that is lowest by ωB97M-V, which needn't be its own lowest. Rates are Eyring's, with no tunnelling or recrossing. The continuum is that of pure water at 25 °C at every temperature, which is a rough stand-in for a hot or concentrated bath, and its own entropy is counted in the energy. Bringing molecules together costs a gas's entropy here, so a barrier from the separate reactants probably grows too fast with temperature, by roughly 15 kJ/mol in 100 K, and these rates give no reliable activation energy."}, "known_errors": "These calculations missed their check against measurements, in every method. On 31 measured rates of molecules in water, ωB97M-V's barriers are 13 kJ/mol (17%) off on average, which is over a hundredfold in rate. It orders 49 of 53 clearly different pairs of molecules' rates rightly, but its differences are about as far off as the measured ones are large. Against 19 etch rates of Si, Ge and their compounds, each taken as one site's barrier, it's 27 kJ/mol (30%) off, and orders only 16 of 21 clear pairs rightly, so it doesn't predict selectivities. Its 22 activation energies are 30 kJ/mol (51%) too low on average. No molecule tested an oxidation, fluoride's attack on Si, or any bond of Si or Ge but Si–O, and nothing tested HfO₂, ZrO₂, a low-k film or any III–V compound but AlN. For bonds of Ge, ωB97M-V rightly makes SiGe slower than Si in TMAH, but with a barrier 40 kJ/mol (46%) too high. That of Ge in H₂O₂ is 57 (83%) too high, which wrongly makes it slower than Si there, though it really etches far faster. In our own tests, three new searches in place of the one, with an earlier and less thorough way of following them up, moved 102 barriers by 4 kJ/mol (6%) on average, 13 of them by over 10, and by at most 26. Converging and vibrating the structures again in a triple-zeta basis on every atom moved 21 smaller cases' barriers by 1.2 kJ/mol (1.4%) on average, and by at most 4. The forces leave out the grid's response. Adding it, on a finer grid, moved 34 structures' free energies by 0.3 kJ/mol on average (0.4% of a typical barrier), and by at most 3.", "separate_reactants": {"about": "The zero of every level is the cluster alone at 1 mol/L, and the etchant together with its waters at 1 mol/L, each in the continuum.", "cluster": {"centre": "Si2", "centre's_charge": 0.66, "centre's_neighbours": [{"atoms": "Si2–Ge5", "group": "GeH₃, which leaves", "length_ang": 2.396, "bond_order": 0.96, "charge": 0.22}, {"atoms": "Si2–F1", "group": "F", "length_ang": 1.655, "bond_order": 0.59, "charge": -0.59, "hydrogen_bonds_accepted": 0, "angle_from_the_leaving_atom": 107}, {"atoms": "Si2–Ge3", "group": "GeH₃", "length_ang": 2.396, "bond_order": 0.96, "charge": 0.22, "angle_from_the_leaving_atom": 111}, {"atoms": "Si2–Ge4", "group": "GeH₃", "length_ang": 2.395, "bond_order": 0.96, "charge": 0.22, "angle_from_the_leaving_atom": 112}], "highest_filled_eV": -9.369, "lowest_empty_eV": 0.853}, "etchant_with_its_waters": {"molecules": "HF + 3 H₂O", "highest_filled_eV": -11.694}}, "mechanism": "associative: the centre takes a new group, and the bond breaks afterwards", "lowest_path_found": [{"point": "the reactants' complex", "molecules": "Ge₃SiH₉F + HF + 3 H₂O", "free_energy_at_25_C_kJ_per_mol": {"ωB97M-V": 28.2, "PBE0-D3(BJ)": 32.1, "r²SCAN-D4": 31.2, "LC-ωPBE-D3(BJ)": 29.6, "ωB97M-V in C-PCM": 32.6}, "energy_without_thermal_terms_by_ωB97M-V_kJ_per_mol": -29.6, "centre": "Si2", "centre's_charge": 0.66, "centre's_neighbours": [{"atoms": "Si2–Ge5", "group": "GeH₃, which leaves", "length_ang": 2.397, "bond_order": 0.96, "charge": 0.23}, {"atoms": "Si2–F1", "group": "F", "length_ang": 1.67, "bond_order": 0.56, "charge": -0.61, "hydrogen_bonds_accepted": 0, "angle_from_the_leaving_atom": 104}, {"atoms": "Si2–Ge3", "group": "GeH₃", "length_ang": 2.4, "bond_order": 0.96, "charge": 0.22, "angle_from_the_leaving_atom": 114}, {"atoms": "Si2–Ge4", "group": "GeH₃", "length_ang": 2.397, "bond_order": 0.96, "charge": 0.23, "angle_from_the_leaving_atom": 115}]}, {"point": "saddle 1", "what": "Between the two ends of its descents, Si2–F6 forms, H19 moves from F6 to O9 and H24 moves from O9 to O7.", "unstable_mode_per_cm": "447i", "that_mode_mostly_changes": ["O9–H24", "O7–H24"], "free_energy_at_25_C_kJ_per_mol": {"ωB97M-V": 36.3, "PBE0-D3(BJ)": 39.6, "r²SCAN-D4": 30.8, "LC-ωPBE-D3(BJ)": 37.2, "ωB97M-V in C-PCM": 46.9}, "energy_without_thermal_terms_by_ωB97M-V_kJ_per_mol": -16.4, "centre": "Si2", "centre's_charge": 0.69, "centre's_neighbours": [{"atoms": "Si2–Ge5", "group": "GeH₃, which leaves", "length_ang": 2.391, "bond_order": 0.96, "charge": 0.22}, {"atoms": "Si2–F1", "group": "F", "length_ang": 1.703, "bond_order": 0.5, "charge": -0.64, "hydrogen_bonds_accepted": 0, "angle_from_the_leaving_atom": 100}, {"atoms": "Si2–Ge3", "group": "GeH₃", "length_ang": 2.389, "bond_order": 0.96, "charge": 0.22, "angle_from_the_leaving_atom": 117}, {"atoms": "Si2–Ge4", "group": "GeH₃", "length_ang": 2.388, "bond_order": 0.96, "charge": 0.22, "angle_from_the_leaving_atom": 117}, {"atoms": "Si2–F6", "group": "F", "length_ang": 2.257, "bond_order": 0.17, "charge": -0.64, "hydrogen_bonds_accepted": 2, "angle_from_the_leaving_atom": 81}], "other_changing_bonds": [{"atoms": "F6–H19", "length_ang": 1.509, "bond_order": 0.16}, {"atoms": "O7–H24", "length_ang": 1.169, "bond_order": 0.46}, {"atoms": "O9–H24", "length_ang": 1.256, "bond_order": 0.38}], "other_imaginary_modes_counted_as_real_per_cm": ["7i"]}, {"point": "intermediate 1", "what": "an adduct", "molecules": "Ge₃SiH₉F₂⁻ + H₃O⁺ + 2 H₂O", "free_energy_at_25_C_kJ_per_mol": {"ωB97M-V": 27.8, "PBE0-D3(BJ)": 34.3, "r²SCAN-D4": 30.6, "LC-ωPBE-D3(BJ)": 30.6, "ωB97M-V in C-PCM": 43.4}, "energy_without_thermal_terms_by_ωB97M-V_kJ_per_mol": -23.7, "centre": "Si2", "centre's_charge": 0.74, "centre's_neighbours": [{"atoms": "Si2–Ge5", "group": "GeH₃, which leaves", "length_ang": 2.397, "bond_order": 0.95, "charge": 0.2}, {"atoms": "Si2–F1", "group": "F", "length_ang": 1.752, "bond_order": 0.44, "charge": -0.67, "hydrogen_bonds_accepted": 0, "angle_from_the_leaving_atom": 91}, {"atoms": "Si2–Ge3", "group": "GeH₃", "length_ang": 2.4, "bond_order": 0.94, "charge": 0.2, "angle_from_the_leaving_atom": 121}, {"atoms": "Si2–Ge4", "group": "GeH₃", "length_ang": 2.393, "bond_order": 0.95, "charge": 0.21, "angle_from_the_leaving_atom": 119}, {"atoms": "Si2–F6", "group": "F", "length_ang": 1.954, "bond_order": 0.3, "charge": -0.64, "hydrogen_bonds_accepted": 1, "angle_from_the_leaving_atom": 88}], "imaginary_modes_counted_as_real_per_cm": ["39i"]}, {"point": "saddle 2", "what": "Between the two ends of its descents, Si2–Ge5 breaks and H25 moves from O9 to Ge5.", "unstable_mode_per_cm": "80i", "that_mode_mostly_changes": ["Si2–Ge5", "Ge5–H25"], "free_energy_at_25_C_kJ_per_mol": {"ωB97M-V": 77.3, "PBE0-D3(BJ)": 85.3, "r²SCAN-D4": 76.8, "LC-ωPBE-D3(BJ)": 95.2, "ωB97M-V in C-PCM": 92.3}, "energy_without_thermal_terms_by_ωB97M-V_kJ_per_mol": 28.0, "centre": "Si2", "centre's_charge": 1.12, "centre's_neighbours": [{"atoms": "Si2–Ge5", "group": "GeH₃, which leaves", "length_ang": 3.155, "bond_order": 0.28, "charge": -0.32}, {"atoms": "Si2–F1", "group": "F", "length_ang": 1.641, "bond_order": 0.6, "charge": -0.59, "hydrogen_bonds_accepted": 0, "angle_from_the_leaving_atom": 84}, {"atoms": "Si2–Ge3", "group": "GeH₃", "length_ang": 2.393, "bond_order": 0.94, "charge": 0.19, "angle_from_the_leaving_atom": 79}, {"atoms": "Si2–Ge4", "group": "GeH₃", "length_ang": 2.39, "bond_order": 0.94, "charge": 0.18, "angle_from_the_leaving_atom": 81}, {"atoms": "Si2–F6", "group": "F", "length_ang": 1.673, "bond_order": 0.54, "charge": -0.62, "hydrogen_bonds_accepted": 0, "angle_from_the_leaving_atom": 178}], "other_changing_bonds": [{"atoms": "Ge5–H25", "length_ang": 2.444, "bond_order": 0.07}]}, {"point": "the products' complex", "molecules": "Ge₂SiH₆F₂ + GeH₄ + 3 H₂O", "free_energy_at_25_C_kJ_per_mol": {"ωB97M-V": -63.2, "PBE0-D3(BJ)": -34.0, "r²SCAN-D4": -46.5, "LC-ωPBE-D3(BJ)": -51.1, "ωB97M-V in C-PCM": -57.0}, "energy_without_thermal_terms_by_ωB97M-V_kJ_per_mol": -106.8, "centre": "Si2", "centre's_charge": 1.2, "centre's_neighbours": [{"atoms": "Si2–Ge5", "group": "GeH₄, which leaves", "length_ang": 4.115, "bond_order": 0, "charge": 0.4}, {"atoms": "Si2–F1", "group": "F", "length_ang": 1.649, "bond_order": 0.58, "charge": -0.6, "hydrogen_bonds_accepted": 0}, {"atoms": "Si2–Ge3", "group": "GeH₃", "length_ang": 2.394, "bond_order": 0.94, "charge": 0.19}, {"atoms": "Si2–Ge4", "group": "GeH₃", "length_ang": 2.395, "bond_order": 0.94, "charge": 0.19}, {"atoms": "Si2–F6", "group": "F", "length_ang": 1.634, "bond_order": 0.62, "charge": -0.59, "hydrogen_bonds_accepted": 0}]}], "barrier": {"at_25_C_kJ_per_mol": {"ωB97M-V": 77.3, "PBE0-D3(BJ)": 85.3, "r²SCAN-D4": 76.8, "LC-ωPBE-D3(BJ)": 95.2, "ωB97M-V in C-PCM": 92.3}, "range_over_the_methods_kJ_per_mol": 18.4, "that_range_as_percent_of_ωB97M-V's_barrier": 24, "by_ωB97M-V_it_runs": "from the separate reactants to saddle 2", "its_parts_by_ωB97M-V_kJ_per_mol": {"energy_in_a_vacuum": 99.1, "the_continuum": -71.2, "zero_point_energy": 1.7, "thermal_enthalpy": 3.1, "minus_T_times_entropy": 44.4}, "the_same_rise_by_the_structures'_B3LYP-D4_kJ_per_mol": 101.5}, "rates": [{"celsius": 25, "barrier_by_ωB97M-V_kJ_per_mol": 77.3, "log10_of_the_rate_per_second_with_1_mol_per_L_of_etchant": {"ωB97M-V": -0.7, "PBE0-D3(BJ)": -2.2, "r²SCAN-D4": -0.7, "LC-ωPBE-D3(BJ)": -3.9, "ωB97M-V in C-PCM": -3.4}, "log10_of_the_dilute_rate_constant_from_the_separate_reactants_by_ωB97M-V_L_per_mol_s": -0.7}, {"celsius": 80, "barrier_by_ωB97M-V_kJ_per_mol": 86.2, "log10_of_the_rate_per_second_with_1_mol_per_L_of_etchant": {"ωB97M-V": 0.1, "PBE0-D3(BJ)": -1.1, "r²SCAN-D4": 0.2, "LC-ωPBE-D3(BJ)": -2.5, "ωB97M-V in C-PCM": -2.1}}], "net_reaction": {"about": "That bond's reaction with the neutral reagent, between separate molecules in the continuum with no explicit water, each at 1 mol/L but for water, which is pure. Against eight measured equilibria, ωB97M-V's net reactions are 28 kJ/mol (109%) too favourable for the four in which HF replaces a borate's OH, and 6 (47%) off on average for the rest. Against the NBS tables (Wagman et al., J. Phys. Chem. Ref. Data 11, Suppl. 2, 1982), ωB97M-V in SMD hydrates a lone HF 14 kJ/mol (43%) too weakly, and a water 4 kJ/mol (16%) too strongly, which by itself makes the side with HF too high.", "smiles": "F + F[Si]([GeH3])([GeH3])[GeH3] >> F[Si](F)([GeH3])[GeH3] + [GeH4]", "free_energy_at_25_C_kJ_per_mol": {"ωB97M-V": -117.3, "PBE0-D3(BJ)": -97.6, "r²SCAN-D4": -114.2, "LC-ωPBE-D3(BJ)": -105.8, "CCSD(T)": -111.4, "ωB97M-V in C-PCM": -117.3}, "energy_without_thermal_terms_by_ωB97M-V_kJ_per_mol": -107.8}, "other_saddles_or_held_points": {"about": "These are the structures' own B3LYP-D4 energies, with no thermal terms, above the reactants' complex. None is on the paths above.", "list": [{"between": ["the reactants' complex", "an adduct"], "is_a_saddle": false, "energy_kJ_per_mol": 37.0, "changing_bonds_ang": ["Si–O 3.37"]}]}, "starts_in_the_search": 9131, "series": ["Si–GeH₃, with F or GeH₃ on the centre, in which what changes is the number of GeH₃ groups on the centre", "MF with three M′H₃ groups, one of which leaves, in which what changes is the elements M and M′", "Si(GeH₃)₂F–GeH₃ with each etchant"], "structures_ang": {"the separate cluster": ["F 1.258 -1.855 0.290", "Si 0.337 -0.497 0.077", "Ge -1.659 -1.155 -1.074", "Ge 1.637 1.043 -1.218", "Ge -0.161 0.382 2.250", "H -2.475 -2.159 -0.235", "H -1.324 -1.802 -2.434", "H -2.522 0.098 -1.321", "H 2.942 1.413 -0.484", "H 1.994 0.439 -2.591", "H 0.812 2.326 -1.440", "H 1.132 0.722 3.018", "H -0.990 1.671 2.082", "H -0.981 -0.627 3.080"], "the reactants' complex": ["F 0.786 -2.555 -2.413", "Si 0.184 -1.505 -1.262", "Ge 2.124 -0.263 -0.589", "Ge -0.706 -2.945 0.435", "Ge -1.444 -0.200 -2.442", "F 0.896 3.294 1.847", "O 0.714 0.665 2.789", "O -0.926 0.246 0.655", "O -0.651 2.832 0.046", "H 2.632 -0.717 0.796", "H 1.852 1.251 -0.532", "H 3.256 -0.511 -1.611", "H -0.492 -4.426 0.047", "H -2.219 -2.715 0.627", "H -0.007 -2.698 1.788", "H -1.640 -0.762 -3.869", "H -0.990 1.268 -2.568", "H -2.810 -0.223 -1.727", "H -0.832 1.859 0.173", "H 1.543 0.199 2.593", "H 0.897 1.601 2.566", "H -1.813 -0.025 0.936", "H -0.382 0.293 1.483", "H 0.262 3.134 1.060", "H -0.234 2.905 -0.828"], "saddle 1": ["F -2.052 -1.422 2.579", "Si -1.258 -0.893 1.168", "Ge -3.054 0.251 0.085", "Ge -0.596 -2.994 0.246", "Ge 0.455 0.456 2.150", "F -0.220 -0.204 -0.714", "O 2.545 1.940 -1.575", "O 2.339 -0.591 -1.170", "O 0.162 2.223 -1.270", "H -2.727 1.748 -0.111", "H -3.335 -0.343 -1.313", "H -4.370 0.170 0.896", "H 0.942 -3.108 0.153", "H -1.093 -4.186 1.101", "H -1.157 -3.184 -1.180", "H 0.381 0.443 3.697", "H 0.340 1.929 1.699", "H 1.864 -0.035 1.752", "H -0.085 1.265 -1.034", "H 2.599 0.924 -1.441", "H 2.808 2.127 -2.493", "H 1.365 -0.553 -0.967", "H 2.757 -0.864 -0.339", "H 1.404 2.155 -1.446", "H -0.013 2.746 -0.470"], "intermediate 1": ["F -0.355 3.043 0.726", "Si -0.060 1.329 0.945", "Ge 1.334 1.195 -1.004", "Ge 0.980 1.550 3.089", "Ge -2.405 0.846 0.818", "F 0.260 -0.581 1.201", "O 1.910 -2.660 -1.834", "O -1.766 -1.058 -2.313", "O -0.291 -2.239 -0.559", "H 2.469 0.152 -0.864", "H 2.007 2.553 -1.325", "H 0.541 0.804 -2.277", "H 0.212 0.752 4.172", "H 1.071 3.013 3.586", "H 2.422 0.986 3.079", "H -3.191 1.658 1.878", "H -2.766 -0.643 1.027", "H -2.992 1.261 -0.555", "H -0.076 -1.563 0.184", "H 2.432 -1.843 -1.750", "H 2.468 -3.356 -1.449", "H -2.604 -0.734 -1.943", "H -1.277 -0.252 -2.553", "H 0.585 -2.438 -1.048", "H -0.908 -1.774 -1.230"], "saddle 2": ["F 0.914 0.642 0.960", "Si 1.602 -0.132 -0.313", "Ge 2.699 -2.168 0.302", "Ge 0.592 0.184 -2.456", "Ge -0.857 -2.084 -0.002", "F 2.913 0.901 -0.431", "O -0.641 3.127 -0.435", "O -2.174 1.145 2.848", "O -1.998 1.108 0.314", "H 2.206 -3.339 -0.567", "H 2.423 -2.503 1.782", "H 4.230 -2.036 0.117", "H 1.408 1.176 -3.326", "H 0.570 -1.177 -3.180", "H -0.852 0.711 -2.365", "H -2.437 -1.978 0.161", "H -0.849 -3.170 -1.153", "H -0.603 -3.058 1.221", "H -0.417 3.069 -1.378", "H 0.216 3.154 0.024", "H -1.424 1.908 -0.006", "H -1.294 1.178 3.259", "H -2.639 1.929 3.184", "H -2.067 1.145 1.347", "H -1.518 0.267 0.092"], "the products' complex": ["F 2.855 -0.642 0.696", "Si 1.581 -1.118 -0.237", "Ge -0.087 -1.809 1.336", "Ge 1.343 0.647 -1.838", "Ge 1.267 2.126 2.275", "F 2.247 -2.434 -0.940", "O -2.694 -0.514 -1.672", "O -0.383 -1.972 -1.861", "O -2.293 1.524 0.156", "H -0.432 -3.292 1.093", "H -1.365 -0.971 1.188", "H 0.444 -1.654 2.777", "H 2.278 1.819 -1.474", "H -0.103 1.164 -1.879", "H 1.728 0.124 -3.236", "H 1.591 1.129 3.400", "H 0.385 3.263 2.820", "H 2.568 2.704 1.694", "H -1.453 1.342 0.610", "H 0.505 1.392 1.158", "H -3.435 -1.034 -1.323", "H -2.564 0.213 -1.016", "H -0.599 -2.894 -1.656", "H -1.239 -1.482 -1.773", "H -2.143 2.368 -0.298"]}, "run_times": ["search by a learned potential (OrbMol-v2) plus a model of solvation (25 atoms): 685 s on 32 vCPUs (Intel Xeon).", "convergence of saddles, with the descents to their ends, by B3LYP-D4 in C-PCM water, in PySCF, 5 runs (25 atoms): 106 to 1,315 s each on 8 vCPUs (AMD EPYC, Intel Xeon).", "relaxation of the lowest candidates by B3LYP-D4 in C-PCM water, in PySCF, 4 runs (14 to 25 atoms): 53 to 1,141 s each on 8 vCPUs (AMD EPYC).", "vibrations by B3LYP-D4 in C-PCM water, in PySCF, 6 runs (14 to 25 atoms): 183 to 1,264 s each on 16 vCPUs (AMD EPYC, Intel Xeon).", "search by a learned potential (OrbMol-v2) plus a model of solvation, 3 runs (11 to 14 atoms): 29 to 238 s each on 16 vCPUs (AMD EPYC).", "relaxation of the lowest candidates by B3LYP-D4 in C-PCM water, in PySCF, 4 runs (2 to 11 atoms): 12 to 117 s each on 4 vCPUs (AMD EPYC).", "vibrations by B3LYP-D4 in C-PCM water, in PySCF, 4 runs (2 to 11 atoms): 7 to 388 s each on 4 vCPUs (AMD EPYC).", "search by a learned potential (OrbMol-v2) plus a model of solvation, 2 runs (2 to 5 atoms): 11 to 15 s each on 4 vCPUs (AMD EPYC).", "def2-TZVPD single points in PySCF, in four functionals in SMD water, and in ωB97M-V also in C-PCM and a vacuum, 10 runs (2 to 25 atoms): 11 to 994 s each on 4 vCPUs (AMD EPYC, Intel Xeon)."]}